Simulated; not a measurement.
{"material": "amorphous Si₀.₉Sn₀.₁O₂ on monolayer MoSe₂", "family": "amorphous insulators on monolayer channels", "design": {"channel": "MoSe2", "host": "Si", "guest": "Sn", "share": 0.1, "nitrogen": 0}, "what": "band alignment of amorphous Si₀.₉Sn₀.₁O₂ and monolayer MoSe₂, as the mean of 16 stacks", "method": "A stack is periodic, with one perfect trigonal prismatic sheet of 12 formula units between the two faces of a film of the insulator. The film was melted and quenched alone by the learned potential PET-MAD, with every mass set to 25 u, and four hydrogens on each face, which extra anions balance (two H₂O in an oxide). Restraints kept it within 21 Å, the anions apart, and each hydrogen on an anion near its face. That potential, with D3's dispersion, laid the sheet on the film and set the stack's height. Then r²SCAN+rVV10 relaxed its atoms for up to about eight steps at Γ, and r²SCAN at one other k-point lined up the sheet and the film's middle by the potentials at their atoms. The insulator's edges are medians over 6 cells of the glass alone, which PET-MAD quenched and r²SCAN relaxed. They are from PBE0 with 1/ε∞ of exact exchange, in one snapshot of PET-MAD's zero-point and 300 K vibrations. The sheet is cut from the 2H crystal, as r²SCAN+rVV10 relaxes that. Its edges are the free sheet's in HSE06, each moved as spin–orbit coupling moves r²SCAN's. The code is our DFT code, but for the crystal, the spin–orbit shifts and the glass's ε∞, which are VASP's. The optical permittivity is from r²SCAN in VASP.", "check_against_measurements": {"summary": "This method failed its check, against 20 barriers for holes by photoemission on MoS₂ and WS₂ of one or more layers. A change of insulator was 1.31 eV off (root mean square), where 0.5 was allowed and predicting no change gives 1.28. The values were 1.0 eV off, and the worst, one each of TiO₂ and ZnO, 2.5 eV. Three changes of channel on silica were 0.95 eV off, against 0.57. Six conduction edges by internal photoemission were from 0.4 eV too low to 1.4 eV too high. These figures are from before hydrogen was tethered to the anions in the melt. The channel's gap, which the barrier for electrons subtracts, is unchecked, as are the density, the permittivity and the bonds.", "properties": {}}, "caveats": ["The barriers rest on the dipoles of the film's faces, which the potential and the assumed amount of hydrogen set, and the standard errors leave that out. The potential feels no long-range field, and nothing keeps a film unpolarised. So a stack's barriers are for the film's middle, between faces whose own can differ by 2 eV. An insulator that is grown on a sheet may meet it quite differently, and its screening of the sheet's gap isn't included.", "A stack has a gap if r²SCAN gives it over 0.3 eV at its one k-point. The others are averaged in, and the mean is unsound if they are the majority.", "By our own rule, a cell is partly crystallised if its cations' strongest Bragg peak is over half a perfect crystal's. Glassy ones have 0.15 to 0.4 of it, and some lie between.", "The hybrid's gaps of these glasses can miss those of real films by about 2 eV either way. Silica's is 9.9 eV against a measured 8.9 (Afanas'ev and Stesmans, 2000).", "The quick quench leaves defects in some films, such as molecules of water, or silicon with under four anions."], "percent_of_stacks_with_a_gap": 43.75, "channel_gap_ev": 1.799, "values": {"electron_barrier_ev": null, "hole_barrier_ev": null, "insulator_gap_ev": 9.521, "density_g_cm3": 2.541, "optical_permittivity": 2.222}, "standard_errors_of_sampling": {"electron_barrier_ev": 0.62, "hole_barrier_ev": 0.294, "insulator_gap_ev": 0.486, "density_g_cm3": 0.052, "optical_permittivity": 0.029}, "standard_deviation_between_stacks_ev": 0.963, "with_the_glass_edges_from": {"r2scan": {"electron_barrier_ev": null, "hole_barrier_ev": null}, "hse06": {"electron_barrier_ev": null, "hole_barrier_ev": null}, "dielectric_dependent_pbe0_at_rest": {"electron_barrier_ev": null, "hole_barrier_ev": null}}, "partly_crystallised_but_counted_with_the_rest": {"stacks": "0 of 16", "cells_of_the_glass": "0 of 6"}, "estimate_for_four_sheets": {"how": "No such stack was calculated. Four free sheets' edges are placed by the potentials at their outermost sheet's atoms, in the monolayer's line-up. They are from a 6×6 k-mesh, which can widen the gap by about 0.1 eV.", "electron_barrier_ev": null, "hole_barrier_ev": null, "channel_gap_ev": 1.539}, "definitions": "The barrier for holes is the channel's valence edge less the insulator's, and that for electrons is the insulator's conduction edge less the channel's. By our own rule, the glass's valence edge passes over one filled level for every 20 anions, which in oxides usually puts it 0.2 to 0.7 eV under the highest, and with nitrogen can put it further. Its conduction edge passes over up to as many empty levels that are spread over fewer than ten atoms.", "notes_on_the_results": {"why_null": "Most of this design's stacks have no gap, so charge can cross their interfaces and pin the line-up. The mean barriers are left null, as are those of each stack with no gap."}, "run_times": ["r²SCAN and HSE06 on the channel in our DFT code, 2 runs (3 to 12 atoms): 10 to 58 s each on 16 vCPUs (AMD EPYC).", "melt, quench and vibrations of the glass with PET-MAD, 6 runs (117 atoms): 1,488 to 1,783 s each on 4 vCPUs (Intel Xeon).", "r²SCAN relaxation of the glass in our DFT code, 6 runs (117 atoms): 205 to 580 s each on 16 vCPUs (AMD EPYC, Intel Xeon).", "levels of the glass in our DFT code, once with HSE06 and twice with dielectric-dependent PBE0, 6 runs (117 atoms): 222 to 464 s each on 16 vCPUs (AMD EPYC).", "melt and quench of the film with PET-MAD, 16 runs (150 atoms): 1,483 to 2,950 s each on 4 vCPUs (AMD EPYC, Intel Xeon).", "relaxation of the sheet on the film with PET-MAD and D3, 16 runs (186 atoms): 388 to 868 s each on 4 vCPUs (AMD EPYC, Intel Xeon).", "r²SCAN+rVV10 relaxation of the stack in our DFT code, 16 runs (186 atoms): 90 to 1,015 s each on 16 vCPUs (AMD EPYC, Intel Xeon)."]}